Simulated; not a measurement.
{"step": "CH3CH2OH* → CH3CHOH* + H*", "face": "W(110)", "about": "Part of a network of reactions for the thermal atomic layer deposition of W on itself. The slab was cut from the crystal at rev-vdW-DF2's lattice (a = 3.172 Å), and is 6.7 Å thick, with its lowest 50% of atoms held. In rev-vdW-DF2's tests of this slab with Cl, CO and an adatom, a finer k-mesh than the energies' moved an energy of adsorption by up to 0.04 eV (2.1%), a wider cell (where the site was the same) by 0.010 eV (0.5%), and more held layers by 0.02 eV (0.8%), where the percentages are of those energies' mean size.", "method": "Plane-wave PAW DFT in our DFT code. rev-vdW-DF2 made the structures and vibrations, from starts that learned potentials proposed, and r²SCAN+rVV10, optB88-vdW and RPBE are single points on those structures. optB88-vdW is close kin to rev-vdW-DF2, so their agreement shows little, and RPBE has no dispersion, so it binds large fragments too weakly. A star marks what is adsorbed. Each fragment is alone in its cell on a clean face, where a film that grows is crowded and rough. Energies are electronic, with no zero-point energy unless they say so. The slab is W64, with its lowest 32 atoms held, in a cell of 1.14 nm² by 25 Å, with a dipole correction. Its k-mesh is 3×3 for structures and 3×3 for energies, which are extrapolated from a Gaussian smearing of 0.2 eV. Each energy had a search for lower electronic states. rev-vdW-DF2's also tested for a magnet, and the other methods have spin only where it found one. Wavenumbers are with the slab held still, so by the reduced mass the stretch of a bond to one of its atoms is too low, by up to about half where that atom is much the lighter. Reactants and products are each at their lowest found, and apart, from runs that aren't among those timed here. Free molecules and solids were relaxed in rev-vdW-DF2 too, in cells and meshes of their own, and each method has one cutoff for them and the slab. Atoms count as bonded within 1.22 times the sum of their covalent radii plus 0.1 Å, and hollows of different stacking aren't told apart.", "search": "The learned potential PET-MAD began 18 scans and 40 guesses with the bonds half made, and refined the lowest, which it also tried at 24 other places. Another learned potential climbed from 32 copies of the lowest tops. DFT tried 3 of the lowest paths, and a lower one may exist. Moves between sites and conformers are taken to be faster than the step. One calculator jumped between all these structures, which is the likely cause of any warning on its trajectory's energy.", "known_errors": ["Against 15 barriers of small molecules on Ru, Rh, Ir and NiAl, derived from measurements (three are those of functionals that match molecular beams, one of them RPBE), the mean absolute error was 0.41 eV (46% of the mean size) in rev-vdW-DF2, 0.50 (55%) in r²SCAN+rVV10, 0.35 (39%) in optB88-vdW and 0.16 (18%) in RPBE. On average rev-vdW-DF2 put the 7 from the gas 0.56 eV (77%) too low, the 5 splittings on the surface 0.29 eV (31%) too low and the 3 recombinations 0.28 eV (22%) too high. In rev-vdW-DF2, 29 differences between them of over 0.2 eV (0.87 on average) were 58% off, and 86% had the right sign. So rev-vdW-DF2 missed our pass mark (0.2 eV and 25%, with differences under 50% off and 85% right in sign). RPBE met it. Trends between faces are barely tested. No measured case had a halogen, a precursor or a large ligand, or was on Mo or a silicide.", "A random 162 steps were searched again on PET-MAD alone, about three times as hard and from another seed. In rev-vdW-DF2 its top was over 0.1 eV lower (about 14% of a typical barrier) in 24, and that much higher in 11. Only 10 of the lower ones were converged saddles that lead to the products, and those were at most 0.5 eV lower.", "As a test of the program alone, VASP made r²SCAN+rVV10 single points on the same structures for 1099 steps of smaller fragments without spin. Its barriers differed from our DFT code's by a mean 0.004 eV (0.6% of their mean size), and by at most 0.03."], "outcome": "The top is a saddle that was converged on DFT's forces, with a negative curvature along its mode. DFT relaxations from its two sides gave the structures before and after it. Those could stop at 0.05 eV/Å, so either may be a shelf and no true minimum.", "top_above_the_reactants_eV": {"rev-vdW-DF2": 0.66, "r²SCAN+rVV10": 0.66, "optB88-vdW": 0.76, "RPBE": 0.86, "range": "0.20 eV, 27% of their mean size (0.10 eV without RPBE)"}, "top_above_the_free_molecule_eV": {"rev-vdW-DF2": -0.3, "r²SCAN+rVV10": -0.48, "optB88-vdW": -0.25, "RPBE": 0.59, "range": "1.07 eV, 264% of their mean size (0.23 eV without RPBE)", "signs": "differ, but only by RPBE's"}, "reaction_energy_eV": {"rev-vdW-DF2": -0.52, "r²SCAN+rVV10": -0.7, "optB88-vdW": -0.41, "RPBE": -0.24, "range": "0.46 eV, 98% of their mean size (0.29 eV without RPBE)", "signs": "agree"}, "rates": {"about": "By transition-state theory, at kT/h over the highest in free energy of the top and the two sides, with no tunnelling, diffusion or count of equivalent paths. Where two fragments meet, a constant is per site, and is to be multiplied by both coverages. The adsorbate's atoms vibrate harmonically on a rigid slab, with imaginary modes and those under 50 cm⁻¹ raised to that, which understates the entropy of what is loosely bound.", "°C": [200, 300, 400], "forward": {"rev-vdW-DF2_zero_point_change_to_the_top_eV": -0.17, "rev-vdW-DF2_prefactor_over_the_top_at_300_°C_per_s": "8.3e+11", "log10_rate_constant_per_s": {"rev-vdW-DF2": [6.6, 7.6, 8.3], "r²SCAN+rVV10": [6.6, 7.6, 8.3], "optB88-vdW": [5.6, 6.7, 7.5], "RPBE": [4.5, 5.9, 6.8], "range": [2.1, 1.7, 1.5], "range_without_RPBE": [1.0, 0.9, 0.8]}}, "backward": {"rev-vdW-DF2_zero_point_change_to_the_top_eV": 0.01, "rev-vdW-DF2_prefactor_over_the_top_at_300_°C_per_s": "2.1e+13", "log10_rate_constant_per_s": {"rev-vdW-DF2": [0.6, 2.8, 4.4], "r²SCAN+rVV10": [-1.3, 1.3, 3.1], "optB88-vdW": [0.7, 3.0, 4.6], "RPBE": [1.5, 3.6, 5.1], "range": [2.8, 2.3, 2.0], "range_without_RPBE": [2.0, 1.7, 1.5]}}, "from_the_gas": {"about": "Of an ideal gas that is trapped at every collision, and then either leaves or takes this step, on 15 sites a nm².", "collisions_per_site_and_s_at_10_Pa": [12000.0, 11000.0, 10000.0], "log10_chance_per_collision": {"rev-vdW-DF2": [-0.3, -0.8, -1.1], "r²SCAN+rVV10": [0.0, -0.1, -0.2], "optB88-vdW": [-0.8, -1.2, -1.6], "RPBE": [-9.6, -8.6, -7.8], "range": [9.6, 8.5, 7.6], "range_without_RPBE": [0.8, 1.1, 1.4]}}}, "in_rev-vdW-DF2": {"apart": {"CH3CH2OH*": "O to 1 W", "CH3CHOH*": "C to 2 W; H to 1 W; O to 1 W", "H*": "H to 3 W"}, "along_the_path": {"before": {"eV_against_the_top_on_the_structures_mesh": -0.65, "parting_C5–H7_Å": 1.1, "bonded": "O to 1 W"}, "top": {"eV_against_the_top_on_the_structures_mesh": 0.0, "parting_C5–H7_Å": 1.49, "bonded": "C to 1 W; H to 2 W; O to 1 W"}, "after": {"eV_against_the_top_on_the_structures_mesh": -0.84, "parting_C5–H7_Å": 2.53, "bonded": "C to 1 W; H to 3 W; O to 1 W"}}, "at_the_top": {"bonds_to_the_slab_Å": {"C5–W(s)": [2.46], "H7–W(s)": [1.82, 2.13], "O8–W(s)": [2.29]}, "own_bonds_Å": {"C1–H2": 1.1, "C1–H3": 1.1, "C1–H4": 1.1, "C1–C5": 1.51, "C5–H6": 1.1, "C5–O8": 1.46, "O8–H9": 0.98}, "bader_charge_e": -0.34, "bader_charges_e": {"C1": 0.02, "H2": 0.02, "H3": 0.03, "H4": 0.01, "C5": 0.22, "H6": 0.06, "H7": -0.17, "O8": -1.08, "H9": 0.56}, "work_function_eV": {"clean": 5.02, "with_it": 4.32}, "d_band_centre_of_the_bonded_atoms_when_clean_eV": 0.0, "largest_move_of_a_slab_atom_Å": 0.1, "wavenumbers_cm-1": "927i 73 97 123 215 238 266 400 439 487 683 784 891 1003 1036 1077 1210 1300 1353 1425 1430 1729 2919 2968 2989 3018 3470", "structure_Å": "C1 0.00 0.00 3.60; H2 -0.24 -0.53 4.53; H3 -0.40 1.02 3.66; H4 1.10 0.08 3.49; C5 -0.62 -0.69 2.41; H6 -1.72 -0.75 2.49; H7 0.26 0.00 1.43; O8 -0.18 -2.07 2.29; H9 0.77 -2.12 2.53; W(s) -0.97 0.05 0.09; W(s) 1.82 0.04 -0.03; W(s) -0.05 -2.60 0.06"}}, "notes": ["No barrier was sought between the gas and its adsorbed state."], "run_times": ["a search for a fragment's poses with the learned potential PET-MAD (73 atoms): 358 s on 16 vCPUs (Intel Xeon).", "a search for a step's saddles with the learned potential PET-MAD (73 atoms): 682 s on 16 vCPUs (AMD EPYC).", "rev-vdW-DF2 search for a saddle and its ends in our DFT code, with the learned potential PET-MAD choosing the steps (73 atoms): 2,745 s on 16 vCPUs (Intel Xeon).", "rev-vdW-DF2 relaxation of a slab in our DFT code (64 atoms): 78 s on 16 vCPUs (Intel Xeon).", "rev-vdW-DF2 single point on a slab in our DFT code, with a search for lower electronic states, 3 runs (64 to 73 atoms): 122 to 322 s each on 16 vCPUs (AMD EPYC, Intel Xeon).", "r²SCAN+rVV10 single point on a slab in our DFT code, with a search for lower electronic states, 2 runs (64 to 73 atoms): 151 to 210 s each on 16 vCPUs (AMD EPYC).", "optB88-vdW single point on a slab in our DFT code, with a search for lower electronic states, 2 runs (64 to 73 atoms): 45 to 221 s each on 16 vCPUs (AMD EPYC, Intel Xeon).", "RPBE single point on a slab in our DFT code, with a search for lower electronic states, 2 runs (64 to 73 atoms): 29 to 75 s each on 16 vCPUs (AMD EPYC, Intel Xeon).", "searches for saddles and their ends with a learned potential, and not DFT (73 atoms): 14 s on one shared H100.", "rev-vdW-DF2 force constants of an adsorbate by finite differences in our DFT code, 2 runs (73 atoms): 953 to 3,268 s each on 16 vCPUs (AMD EPYC, Intel Xeon)."]}